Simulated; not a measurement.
{"subject": "Segregation of Cu in place of Al to the Σ3 (111)[1-10] symmetric tilt boundary of NiAl (CsCl type)", "series": ["Guests in place of Al at the Σ3 (111)[1-10] symmetric tilt boundary of NiAl (CsCl type), in which the guest changes", "Cu in place of Al at the grain boundaries of NiAl (CsCl type), in which the boundary changes"], "method": "Plane-wave PAW r²SCAN, at a cutoff of 480 eV, with no spin–orbit coupling, zero-point energy or entropy. The periodic cell has 128 sites and one guest for every 0.57 nm² of the boundary, 8.1 Å from its images. Its size is fixed, and its second boundary, whose atoms are held, is 13.6 Å away. The learned potential PET-MAD proposed forms at the boundary from 30 starts. r²SCAN relaxed 3 of those forms, mostly the likeliest to be lowest. The perfect crystal, in a cell of 128 sites, was searched likewise. Throughout, the perfect crystal included, the guest replaces one Al atom. It may prefer another sort of site, which isn't compared here. A guest beside a vacancy wasn't tried, and a large one may lie lower there. Relaxations ran to 0.015 eV/Å, looser than the program's default, on 6 k-points with a Gaussian smearing of 0.25 eV. Each energy is a single point on 35 k-points, at a smearing of 0.15 eV, with a search for lower electronic states, extrapolated to no smearing. In those the program solves a few k-points and interpolates to the rest, which isn't its default, and the search's trials take a coarser mesh. The other cells' meshes are about as dense. The other methods are such single points on r²SCAN's lowest structures, scaled to their own volume of NiAl: PBEsol (360 eV, lengths × 0.9993) and RPBE (360 eV, lengths × 1.0186). Neighbours are an element's atoms up to 1.25 times as far as its nearest. A segregation energy is a form's energy less that of the guest's lowest form in the perfect crystal, so a negative one means that the boundary binds it. Whether the guest would dissolve or precipitate isn't tested.", "known_errors": "In our tests on 6 cases in conducting compounds, twice the area moved the lowest segregation energy by 0.03 eV on average (3% of the mean size, and at most 0.05 eV), and the change in the work of separation by 0.02 eV on average (2% of the mean size, and at most 0.03 eV). Harder searches on other potentials found a form over 0.05 eV lower, in the bulk or at the boundary, in 1 of 20 random cases, and on the faces in 1 of 20. The wider cells were of NiAl, RuAl and TiN, the searches were in those, ZrN and TaN, and neither had a silicide or an antisite.", "lab_check": "Too few measurements could be compared to pass or fail our segregation energies in conducting compounds. Against the only one, a loosely measured free energy in NiAl, r²SCAN bound the guest too strongly, by 438% of the measured size.", "clean_boundary": {"method": "r²SCAN", "crystal": "CsCl type", "sigma": 3, "disorientation_deg": 60.0, "energy_J_m2": 0.834, "excess_volume_A": 0.34, "work_of_separation_J_m2": 3.69, "roomiest_hole_radius_A": 1.94, "roomiest_hole_radius_in_the_bulk_A": 1.6, "repeat_in_coincidence_cells": 1, "found_by": "A search of 665 trials on interatomic potentials, ranked by the learned PET-MAD, varied the grains' slide, the boundary's number of atoms and its repeat, at the crystal's composition. r²SCAN relaxed the lowest candidates, and this is the lowest of those that ended soundly, or the simplest that ties with it."}, "in_the_perfect_crystal": [{"form": "in place of Al", "r²SCAN": {"site_without_the_guest": {"neighbours": "8 Ni at a mean 2.48 Å and 6 Al at a mean 2.86 Å", "Voronoi_volume_A3": 11.7}, "guest_to_neighbours_A": {"Ni": [2.5, 2.5, 2.51, 2.51, 2.51, 2.51, 2.51, 2.51], "Al": [2.82, 2.82, 2.82, 2.82, 2.82, 2.82]}, "guest_Voronoi_volume_A3": 11.9, "largest_move_of_the_host_A": 0.04, "guest_Bader_charge_e": -0.11}}], "at_the_boundary": [{"form": "in place of Al, 3.5 Å from the plane (the tightest site)", "such_places_per_nm2": 14.08, "r²SCAN": {"site_without_the_guest": {"neighbours": "8 Ni at a mean 2.47 Å and 6 Al at a mean 2.88 Å", "Voronoi_volume_A3": 11.6}, "guest_to_neighbours_A": {"Ni": [2.37, 2.46, 2.46, 2.46, 2.46, 2.55, 2.55, 2.55], "Al": [2.75, 2.75, 2.76, 2.94, 2.94, 2.94]}, "guest_Voronoi_volume_A3": 11.7, "largest_move_of_the_host_A": 0.06, "guest_Bader_charge_e": -0.13, "segregation_energy_eV": -0.01}}, {"form": "in place of Al, 1.8 Å from the plane", "such_places_per_nm2": 14.08, "r²SCAN": {"site_without_the_guest": {"neighbours": "7 Ni at a mean 2.46 Å and 7 Al at a mean 3.01 Å", "Voronoi_volume_A3": 12.8}, "guest_to_neighbours_A": {"Ni": [2.42, 2.42, 2.42, 2.51, 2.51, 2.51, 2.54], "Al": [2.87, 2.87, 2.87, 2.92, 2.92, 2.92, 3.48]}, "guest_Voronoi_volume_A3": 12.8, "largest_move_of_the_host_A": 0.05, "guest_Bader_charge_e": -0.07, "segregation_energy_eV": 0.13}}, {"form": "in place of Al, on the plane (the roomiest site)", "such_places_per_nm2": 7.04, "r²SCAN": {"site_without_the_guest": {"neighbours": "8 Ni at a mean 2.61 Å and 6 Al at a mean 2.93 Å", "Voronoi_volume_A3": 14.0}, "guest_to_neighbours_A": {"Ni": [2.61, 2.61, 2.65, 2.65, 2.65, 2.65, 2.65, 2.65], "Al": [2.84, 2.84, 2.85, 2.85, 2.85, 2.85]}, "guest_Voronoi_volume_A3": 13.8, "largest_move_of_the_host_A": 0.09, "guest_Bader_charge_e": -0.07, "segregation_energy_eV": 0.16}}], "lowest_form": {"segregation_energy_eV": {"r²SCAN": -0.01, "PBEsol": 0.0, "RPBE": 0.02}, "agreement": "In r²SCAN, PBEsol and RPBE the value is within 0.05 eV of zero."}, "cohesion": {"method": "The cell is parted at the weakest cut that was found for the clean boundary (others may be as weak) by 13 Å of vacuum, with a dipole correction, and relaxed. The change in the work of separation is the guest's energy on the faces less that in its lowest form at the boundary (Rice and Wang's measure), so a positive one strengthens it and a negative one embrittles it. This is ideal brittle parting, with no plasticity, and it matters only as far as the guest gathers there. r²SCAN relaxed 4 of the potential's forms on the faces.", "lab_check": "Too few measurements could be compared to pass or fail our changes to cohesion in conducting compounds. r²SCAN had the right sign for 0 of 2 guests that mechanical tests find to strengthen NiAl's boundaries, or for 2 of 2 with the guest left where the cut finds it. No other compound was checked.", "doubts": ["Some of these results are doubtful; see the notes after them."], "with_the_guest_in_its_lowest_form_on_or_just_under_either_face": {"form": "in place of Al, in the outermost plane of a face that ends in Al", "r²SCAN": {"site_without_the_guest": {"neighbours": "4 Ni at a mean 2.48 Å and 3 Al at a mean 2.79 Å"}, "guest_to_neighbours_A": {"Ni": [2.38, 2.51, 2.51, 2.51], "Al": [2.67, 2.67, 2.67]}, "largest_move_of_the_host_A": 0.09, "guest_Bader_charge_e": -0.15, "change_in_work_function_eV": 0.04, "segregation_energy_eV": -0.08}, "change_in_work_of_separation_eV_per_guest": {"r²SCAN": -0.07, "PBEsol": -0.01, "RPBE": -0.25}, "at_this_coverage": {"r²SCAN": {"J_m2": -0.02, "percent_of_the_clean_work": -0.5}}, "agreement": "In r²SCAN and RPBE it lowers the work of separation of the boundary. In PBEsol the value is within 0.05 eV of zero. They span 0.24 eV, or 96% of the largest."}, "with_the_guest_left_where_that_cut_finds_it": "That cut misses the guest, which stays 3.3 Å under a face.", "notes_on_the_results": {"doubts": ["So its faces are metastable, and the value of a guest that disturbs them is unsure by up to about 0.7 eV."]}}, "structure": {"about": "The lowest form at the boundary, relaxed in r²SCAN, in Å, from the guest outwards. The boundary is normal to z.", "cell": [[8.1, 0.0, 0.0], [4.05, 7.015, 0.0], [0.0, 0.0, 27.127]], "atoms": "Cu 0.00 0.00 0.00; Ni 0.00 0.00 2.37; Ni 0.00 0.00 -2.46; Ni 2.04 1.18 -0.71; Ni -2.04 1.18 -0.71; Ni 0.00 -2.36 -0.71; Ni -2.03 -1.17 1.00; Ni 0.00 2.35 1.00; Ni 2.04 -1.17 1.00; Al 0.00 2.30 -1.52; Al 1.99 -1.15 -1.52; Al -1.99 -1.15 -1.52; Al -2.01 1.16 1.79; Al 0.00 -2.32 1.79; Al 2.02 1.16 1.80; Al 2.03 1.17 -3.20; Al -2.03 1.17 -3.20; Al 0.00 -2.35 -3.20; Al -2.03 -3.51 0.06; Al -4.05 0.00 0.06; Al -2.02 -1.17 3.57; Al 2.02 -1.17 3.57; Al 0.00 2.34 3.57; Ni 0.00 2.34 -4.00; Ni 2.02 -1.17 -4.00; Ni -2.03 -1.17 -4.00; Ni -4.05 -0.01 -2.38; Ni -2.03 -3.51 -2.38; Ni -4.05 0.01 2.40; Ni 2.03 3.51 2.40; Ni -4.05 -2.34 -0.72; Ni 0.01 0.00 4.74; Ni 4.05 2.34 0.99; Al 0.00 0.00 -4.88; Al 4.05 2.34 -1.53; Al -4.05 -2.34 1.82; Al -4.05 -2.34 -3.19; Al -2.02 1.17 5.33; Al 0.01 -2.34 5.33; Al 2.03 1.17 5.33; Al 4.05 2.34 3.57; Ni 2.02 1.17 -5.70; Ni 4.05 2.34 -4.01; Ni 0.00 -2.34 -5.70; Ni -2.03 1.17 -5.70; Ni -4.04 0.00 4.76; Ni -2.02 -3.50 4.76; Al 2.02 3.51 -4.86; Al 4.05 0.00 -4.86; Ni -2.02 -1.17 6.16; Ni 2.03 -1.17 6.16; Ni 0.00 2.34 6.16; Al 0.00 2.34 -6.46; Al 2.02 -1.17 -6.46; Al -2.03 -1.17 -6.46; Al -6.07 -3.51 0.06; Al -4.04 -2.34 5.33; Al 0.00 0.00 7.09; Ni -4.05 -2.34 -5.68; Ni -0.01 0.00 -7.40; Ni -6.07 -3.51 -2.38; Ni 6.07 3.51 2.40; Ni 4.05 2.34 6.16; Al 4.05 2.34 -6.46; Al -4.05 0.00 7.10; Al -2.02 -3.51 7.10; Ni -2.02 1.17 7.87; Ni 0.00 -2.34 7.87; Ni 2.03 1.17 7.87; Ni 2.02 3.50 -7.40; Ni 4.04 0.00 -7.40; Ni -6.07 -3.50 4.76; Al 6.07 3.51 -4.86; Al 2.02 1.17 -8.23; Al -0.01 -2.34 -8.23; Al -2.03 1.17 -8.23; Al 0.00 2.34 8.69; Al 2.02 -1.17 8.69; Al -2.03 -1.17 8.69; Ni 2.02 -1.17 -8.80; Ni -0.01 2.33 -8.80; Ni -2.03 -1.17 -8.80; Ni -4.05 -2.34 7.86; Al -4.06 -2.34 -8.23; Ni 0.00 0.00 9.55; Al 4.05 2.34 8.69; Ni 4.04 2.33 -8.80; Al -6.07 -3.51 7.10; Al -0.01 0.00 -9.98; Ni 6.07 3.50 -7.40; Ni 2.02 3.51 9.55; Ni 4.05 0.00 9.55; Al 2.02 1.17 10.36; Al 0.00 -2.34 10.36; Al -2.03 1.17 10.36; Al 4.04 0.00 -9.98; Al 2.02 3.50 -9.98; Al -4.05 -2.34 10.36; Ni 0.00 2.34 11.16; Ni 2.02 -1.17 11.16; Ni -2.03 -1.17 11.16; Ni 2.02 -1.17 -11.17; Ni -0.01 2.33 -11.17; Ni -2.03 -1.17 -11.17; Ni 6.07 3.51 9.55; Al 2.02 1.17 -11.74; Al -0.01 -2.34 -11.74; Al -2.03 1.17 -11.74; Al 0.00 0.00 12.02; Ni 4.04 2.33 -11.17; Ni 4.05 2.34 11.16; Al 6.07 3.50 -9.98; Ni -0.01 0.00 -12.57; Al -4.06 -2.34 -11.74; Al 4.05 0.00 12.03; Al 2.02 3.51 12.03; Ni 2.02 1.17 12.85; Ni 0.00 -2.34 12.85; Ni -2.03 1.17 12.85; Ni 4.04 0.00 -12.57; Ni 2.02 3.50 -12.57; Ni -4.05 -2.34 12.85; Al 2.02 -1.17 -13.51; Al 0.00 2.34 -13.51; Al -2.03 -1.17 -13.51; Al 6.07 3.51 12.03; Al 4.05 2.34 -13.51; Ni 6.07 3.50 -12.57"}, "run_times": ["relaxations with the learned potential PET-MAD, which propose the guest's sites, 3 runs (128 atoms): 31 to 43 s each on 16 vCPUs (AMD EPYC, Intel Xeon).", "r²SCAN relaxation, 13 runs (128 atoms): 81 to 283 s each on 8 vCPUs (AMD EPYC).", "r²SCAN single point, with a search for lower electronic states, in the DFT code, 5 runs (128 atoms): 30 to 53 s each on one H200.", "PBEsol stresses of the perfect crystal, for its lattice, in the DFT code (2 atoms): 5 s on 16 vCPUs (AMD EPYC).", "PBEsol single point, with a search for lower electronic states, in the DFT code, 3 runs (128 atoms): 21 to 26 s each on one H200.", "PBEsol single point, with a search for lower electronic states, in the DFT code, 4 runs (128 atoms): 56 to 379 s each on 16 vCPUs (AMD EPYC, Intel Xeon).", "RPBE stresses of the perfect crystal, for its lattice, in the DFT code (2 atoms): 7 s on 16 vCPUs (AMD EPYC).", "RPBE single point, with a search for lower electronic states, in the DFT code, 3 runs (128 atoms): 21 to 23 s each on one H200.", "RPBE single point, with a search for lower electronic states, in the DFT code, 4 runs (128 atoms): 88 to 307 s each on 16 vCPUs (AMD EPYC).", "r²SCAN single point, with a search for lower electronic states, in the DFT code, 5 runs (128 atoms): 340 to 568 s each on 16 vCPUs (AMD EPYC)."]}